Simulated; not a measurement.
{"series": "Binding of L, with a charge of −2, to give Bi(III) with 2 × L, at a net charge of −1", "what_changes": "the ligand L", "about": "These values are gathered from the members' own records, and the series may have further members that aren't given here. A pair of members is compared in the methods that have both. The methods disagree on it if two put it in opposite orders, each by more than any stated margin, and it's otherwise too close to tell if one is within that margin. Signs are counted likewise. A percentage is null where the mean size is within the margin. Agreement between methods doesn't show that they're right.", "quantities": [{"quantity": "log₁₀ K of binding, with 12 outer waters", "methods_and_checks": ["Single points in def2-TZVPD and SMD water, with any CCSD(T) in a local approximation (DLPNO) and near its basis limit, on B3LYP-D4's structures and vibrations of the lowest forms that a learned potential proposed, at 25 °C. Any CCSD(T) has ωB97M-V's outer waters. All methods share their arrangements, which scatter by about 6 kJ/mol a solute, so small differences between members may be chance. Against 553 binding constants that were measured, or follow from measured constants, ωB97M-V's values with 12 outer waters were 2.5 powers of ten off on average (50% of their mean size), with a mean error of +1.8. The other methods' average misses were: PBE0-D3(BJ) 3.3, r²SCAN-D4 2.9, CCSD(T) 2.5 (on 131). Between like-charged cases that differ only in the ion or the ligand, the 2741 changes were off by 67% of their measured mean size, and 92% of the 1754 of a power of ten or more had the right sign. Within one oxidation state, the 2708 changes were off by 67% of their measured mean size, and 92% of the 1736 of a power of ten or more had the right sign. The check of ωB97M-V, whose marks were 2 powers of ten, 50% and 85%, was missed."], "members": [{"member": "catecholate, as C₆H₄O₂²⁻", "note": "[Bi(C₆H₄O₂)(H₂O)₃]⁺ + C₆H₄O₂²⁻ ⇌ [Bi(C₆H₄O₂)₂(H₂O)]⁻ + 2 H₂O.", "ωB97M-V": 15.8, "PBE0-D3(BJ)": 14.6, "r²SCAN-D4": 13.1}, {"member": "oxalate, as C₂O₄²⁻", "note": "[Bi(C₂O₄)(H₂O)₆]⁺ + C₂O₄²⁻ ⇌ [Bi(C₂O₄)₂(H₂O)₄]⁻ + 2 H₂O.", "ωB97M-V": 5.3, "PBE0-D3(BJ)": 5.2, "r²SCAN-D4": 4.5}, {"member": "sulfate, as SO₄²⁻", "note": "[Bi(SO₄)(H₂O)₆]⁺ + SO₄²⁻ ⇌ [Bi(SO₄)₂(H₂O)₆]⁻.", "ωB97M-V": 4.3, "PBE0-D3(BJ)": 3.3, "r²SCAN-D4": 3.5}], "agreement": {"margin": 0.5, "all methods": {"on_each_member's_sign": {"agree": 3, "disagree": 0}, "on_each_pair's_order": {"agree": 3, "disagree": 0}}, "PBE0-D3(BJ) against ωB97M-V": {"on_each_member's_sign": {"agree": 3, "disagree": 0}, "on_each_pair's_order": {"agree": 3, "disagree": 0}, "mean_difference": -0.767, "mean_absolute_difference_as_percent_of_the_mean_size": 9.1, "mean_absolute_difference_in_changes_between_members_as_percent_of_their_mean_size": 9.6}, "r²SCAN-D4 against ωB97M-V": {"on_each_member's_sign": {"agree": 3, "disagree": 0}, "on_each_pair's_order": {"agree": 3, "disagree": 0}, "mean_difference": -1.43, "mean_absolute_difference_as_percent_of_the_mean_size": 16.9, "mean_absolute_difference_in_changes_between_members_as_percent_of_their_mean_size": 16.5}}}, {"quantity": "log₁₀ K of binding, with no outer waters", "methods_and_checks": ["Single points in def2-TZVPD and SMD water, with any CCSD(T) in a local approximation (DLPNO) and near its basis limit, on B3LYP-D4's structures and vibrations of the lowest forms that a learned potential proposed, at 25 °C. Each species' form was chosen by ωB97M-V, allowing for outer waters, and so needn't be its lowest without them, or in another method. Against 553 binding constants that were measured, or follow from measured constants, ωB97M-V's values with no outer waters were 9.3 powers of ten off on average (185% of their mean size), with a mean error of +9.3. The other methods' average misses were: PBE0-D3(BJ) 10.0, r²SCAN-D4 10.1, LC-ωPBE-D3(BJ) 10.4, CCSD(T) 9.1 (on 188). Between like-charged cases that differ only in the ion or the ligand, the 2741 changes were off by 121% of their measured mean size, and 93% of the 1754 of a power of ten or more had the right sign. Within one oxidation state, the 2708 changes were off by 120% of their measured mean size, and 93% of the 1736 of a power of ten or more had the right sign. The check of ωB97M-V, whose marks were 2 powers of ten, 50% and 85%, was missed."], "members": [{"member": "catecholate, as C₆H₄O₂²⁻", "note": "[Bi(C₆H₄O₂)(H₂O)₃]⁺ + C₆H₄O₂²⁻ ⇌ [Bi(C₆H₄O₂)₂]⁻ + 3 H₂O.", "ωB97M-V": 31.5, "PBE0-D3(BJ)": 31.5, "r²SCAN-D4": 31.2, "LC-ωPBE-D3(BJ)": 32.5}, {"member": "oxalate, as C₂O₄²⁻", "note": "[Bi(C₂O₄)(H₂O)₆]⁺ + C₂O₄²⁻ ⇌ [Bi(C₂O₄)₂(H₂O)₃]⁻ + 3 H₂O.", "ωB97M-V": 15.9, "PBE0-D3(BJ)": 15.7, "r²SCAN-D4": 15.4, "LC-ωPBE-D3(BJ)": 16.6, "CCSD(T)": 18.0}, {"member": "sulfate, as SO₄²⁻", "note": "[Bi(SO₄)(H₂O)₆]⁺ + SO₄²⁻ ⇌ [Bi(SO₄)₂(H₂O)₆]⁻.", "ωB97M-V": 9.6, "PBE0-D3(BJ)": 10.0, "r²SCAN-D4": 11.3, "LC-ωPBE-D3(BJ)": 8.9}], "agreement": {"margin": 0.5, "all methods": {"on_each_member's_sign": {"agree": 3, "disagree": 0}, "on_each_pair's_order": {"agree": 3, "disagree": 0}}, "PBE0-D3(BJ) against ωB97M-V": {"on_each_member's_sign": {"agree": 3, "disagree": 0}, "on_each_pair's_order": {"agree": 3, "disagree": 0}, "mean_difference": 0.0667, "mean_absolute_difference_as_percent_of_the_mean_size": 1.1, "mean_absolute_difference_in_changes_between_members_as_percent_of_their_mean_size": 2.7}, "r²SCAN-D4 against ωB97M-V": {"on_each_member's_sign": {"agree": 3, "disagree": 0}, "on_each_pair's_order": {"agree": 3, "disagree": 0}, "mean_difference": 0.3, "mean_absolute_difference_as_percent_of_the_mean_size": 4.4, "mean_absolute_difference_in_changes_between_members_as_percent_of_their_mean_size": 10.0}, "LC-ωPBE-D3(BJ) against ωB97M-V": {"on_each_member's_sign": {"agree": 3, "disagree": 0}, "on_each_pair's_order": {"agree": 3, "disagree": 0}, "mean_difference": 0.333, "mean_absolute_difference_as_percent_of_the_mean_size": 4.2, "mean_absolute_difference_in_changes_between_members_as_percent_of_their_mean_size": 7.8}}}, {"quantity": "the product's shortest bond from the centre to that ligand, in Å", "methods_and_checks": ["B3LYP-D4 in C-PCM water, with no outer waters. Each species' form was chosen by ωB97M-V, allowing for outer waters, and so needn't be its lowest without them, or in another method."], "members": [{"member": "catecholate, as C₆H₄O₂²⁻", "note": "In [Bi(C₆H₄O₂)₂]⁻.", "B3LYP-D4": 2.199}, {"member": "oxalate, as C₂O₄²⁻", "note": "In [Bi(C₂O₄)₂(H₂O)₃]⁻.", "B3LYP-D4": 2.28}, {"member": "sulfate, as SO₄²⁻", "note": "In [Bi(SO₄)₂(H₂O)₆]⁻.", "B3LYP-D4": 2.438}]}]}